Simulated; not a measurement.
{"formula": "C20H18Fe3N4O18", "space_group": "P-1", "property": "refractive index and optical absorption", "method": {"name": "r²SCAN+rVV10 by independent particles, moved to HSE06's gap, without excitons, local fields, phonons or spin–orbit coupling", "program": "dft", "known_error": "We have no test on magnets, and in our tests on 54 other crystals with direct gaps over 1.2 eV, it missed the refractive index measured below the gap by 3% on average."}, "notes": ["HSE06 can hold up moments and open a false gap in a compound that is really a metal, as many with one d electron or a mixed valence are.", "The onsets share the error of HSE06's gap. In our tests on 44 magnetic insulators of 3d metals, HSE06 missed the measured gap, mostly an edge of absorption, by 0.7 eV on average, and was usually too wide.", "The remaining notes are on the crystal's structure and ground state.", "Without a U, the gap in r²SCAN+rVV10 of a compound with moments on an open d shell can be several times too narrow.", "r²SCAN+rVV10 can choose the wrong magnetic order, or give one to a crystal that really has none."], "caution": "Some of these results are doubtful; see the notes after them.", "structure": {"cell": {"a": 6.336, "b": 9.374, "c": 10.092, "alpha": 107.42, "beta": 90.23, "gamma": 102.05}, "sites": [["N", "2i", 0.271, 0.5083, 0.7695], ["N", "2i", 0.3314, 0.6629, 0.7953], ["H", "2i", -0.0056, 0.0128, 0.7289], ["H", "2i", 0.1568, 0.2709, 0.362], ["H", "2i", 0.1905, 0.1186, 0.4743], ["H", "2i", 0.2317, 0.0018, 0.7778], ["H", "2i", 0.2375, 0.8532, 0.0818], ["H", "2i", 0.3371, 0.0626, 0.3531], ["H", "2i", 0.3603, 0.8361, 0.4728], ["H", "2i", 0.3597, 0.7253, 0.8977], ["H", "2i", 0.4024, 1.0112, 0.1063], ["Fe", "1a", 0, 0, 0], ["Fe", "2i", 0.2053, 0.304, 0.8364], ["C", "2i", 0.1905, 0.3559, 0.1353], ["C", "2i", 0.2033, 0.3942, 0.3874], ["C", "2i", 0.2236, 0.4594, 0.2808], ["C", "2i", 0.2316, 0.4203, 0.6378], ["C", "2i", 0.2457, 0.4855, 0.5256], ["C", "2i", 0.2821, 0.6204, 0.3116], ["C", "2i", 0.3036, 0.6964, 0.1994], ["C", "2i", 0.3059, 0.6463, 0.5567], ["C", "2i", 0.3206, 0.7124, 0.4486], ["C", "2i", 0.3552, 0.7392, 0.7003], ["O", "2i", 0.1154, 0.2155, 0.117], ["O", "2i", 0.1122, 0.0544, 0.8076], ["O", "2i", 0.1353, 0.7207, 0.1499], ["O", "2i", 0.1805, 0.2753, 0.622], ["O", "2i", 0.1975, 0.0339, 0.3899], ["O", "2i", 0.2448, 0.4149, 0.0396], ["O", "2i", 0.2848, 0.9387, 0.0414], ["O", "2i", 0.4217, 0.8841, 0.7386], ["O", "2i", 0.4879, 0.7449, 0.1646]], "relaxed_in": "r²SCAN+rVV10", "starting_structure": "a measured one from the Crystallography Open Database"}, "values": {"refractive_index_at_long_wavelengths": 2.02, "electronic_permittivity": 4.16, "refractive_index_at_589_nm": 1.58, "refractive_index_at_589_nm_by_polarisation": {"at 57° from b": 0.53, "at 21° from a": 1.67, "at 35° from c": 2.54}, "birefringence_at_long_wavelengths": 0.625, "birefringence_at_589_nm": 2.013, "abbe_number": null, "onset_of_direct_absorption_at_1_per_μm_eV": 1.77, "onset_above_band_gap_eV": 0.01, "onset_of_direct_absorption_at_10_per_μm_eV": 1.89, "direct_absorption_at_589_nm_per_μm": 13, "efficiency_of_an_ideal_solar_cell_0.5_μm_thick_by_direct_absorption_percent": 25.6}, "ground_state": {"method": "r²SCAN+rVV10", "program": "dft", "energy_above_hull_meV_per_atom": 166, "magnetic_order": "antiferromagnetic"}, "notes_on_the_results": {"notes": ["Every transition is moved up by 1.28 eV, which makes the least direct gap 1.77 eV, as in HSE06. That is also its band gap.", "The transition across r²SCAN+rVV10's least direct gap is weak: its Kane energy 2|p|²/m is 0.01 eV, as a mean over polarisations. That is summed over the 2 transitions within about 0.03 eV of the lowest. No transition at that point up to 3.0 eV higher has a mean Kane energy of 1 eV.", "Some polarisation reaches 1 per μm at 1.77 eV, but from 3.05 to 3.46 eV none does, and only at 3.88 eV do they all. The first polarisation lies at 48° from b and the last at 40° from b, 52° apart. In between, the strongest absorption falls back to 0.00 per μm, at 3.24 eV.", "Up to 9 eV, the mean ε₂, smoothed by 0.1 eV, has 7 peaks, of which the lowest in energy and the most prominent are 5.2 at 2.0 eV, 1.6 at 3.9 eV, 3.7 at 5.9 eV and 2.5 at 8.1 eV.", "Light of 589 nm lies above the direct gap, so the index there is the real part of a complex one, which we haven't tested and which can change fast with the wavelength. The mean index doesn't rise from 656 nm to 486, where it is 3.37 and 1.43, so it has no Abbe number.", "The mean indices, the absorption, its onsets and the efficiency are from n and k averaged over the three principal polarisations, whose permittivities are the eigenvalues of the complex tensor. The electronic permittivity is the mean of those eigenvalues in the static limit, and so needn't be the mean index squared. At 589 nm the three polarisations have indices of 0.53, 1.66 and 2.54, and coefficients 4πk/λ of 32, 0.85 and 6.8 per μm. The onsets that are given for single polarisations are for linear ones, which needn't be these. Where the polarisations differ much, a real film or powder can be far from their mean, depending on its grains' size and orientation. Strong transitions at lower photon energies push at least one polarisation's ε₁ near or below zero there. Local fields and those transitions' lifetimes would move and weaken that resonance, so the values at this wavelength are only rough.", "Sunlight (AM1.5G) offers 20.6 mA/cm² above the band gap of 1.77 eV, of which a film 500 nm thick on a mirror, with no reflection at its front, absorbs 19.0. With only the radiative loss of a perfect absorber with that gap, a film's efficiency would be 25.6%. That is as uncertain as the absorption near the edge.", "The shift exceeds the gap that it corrects, so the strength of the absorption near the edge is uncertain. Where that absorption is strong, the index is uncertain too, even at long wavelengths. In a magnet one shift for all transitions is crude, and those within an ion's own shell, which colour many such crystals, are missing."]}, "run_times": {"this_property": ["HSE06 single point with band energies (126 atoms, 4 k-points, bands at 6 k-points, spin-polarised): 2.4 min on 32 vCPUs (AMD EPYC).", "r²SCAN+rVV10 single point with independent-particle optics (126 atoms, 48 k-points, 587 bands, k·p interpolation between the k-points, spin-polarised): 7.2 min on 16 vCPUs (AMD EPYC).", "r²SCAN+rVV10 single point with independent-particle optics (126 atoms, 48 k-points, 1 k-point for the optics, 167 empty bands, spin-polarised): 13 min on 16 vCPUs (AMD EPYC).", "Together these used 6.8 vCPU-hours."]}}